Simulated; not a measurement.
{"formula": "NbNi2S3", "space_group": "P2_1/m", "property": "Bader charges", "method": {"name": "r²SCAN+rVV10, with Bader's analysis of the density", "program": "our DFT code", "known_error": "In our tests on over 100 crystals, our DFT code's and VASP's mean charges of an element differed by 0.01 e in the median, and by about 0.3 e at most, in perchlorates, where our DFT code's match a calculation with all the electrons."}, "notes": ["Sites are numbered by element in the order of the structure's list, and are given only where an element's atoms differ by 0.05 e or more.", "A Bader charge is not an oxidation state: in a salt it's usually smaller, and in an alloy it also counts how the atoms share the space.", "Our own script averages the atoms' charges, and gives any maximum of the density on a bond between two like atoms of a non-metal or metalloid to those atoms.", "Electrons between the atoms, as in an electride, count as an atom's unless the density has a maximum there."], "structure": {"cell": {"a": 6.475, "b": 3.483, "c": 9.205, "beta": 100.33}, "sites": [["Ni", "2e", 0.0718, 0.25, 0.4222], ["Ni", "2e", 0.5892, 0.25, 0.0876], ["Nb", "2e", 0.231, 0.25, 0.7058], ["S", "2e", 0.5764, 0.25, 0.84], ["S", "2e", 0.732, 0.25, 0.4964], ["S", "2e", 0.9447, 0.25, 0.1726]], "relaxed_in": "r²SCAN+rVV10", "starting_structure": "a calculated one from the Alexandria database"}, "values": {"mean_charges_e": {"Ni": 0.3, "Nb": 1.68, "S": -0.76}, "charges_of_unlike_sites_e": {"Ni1": 0.26, "Ni2": 0.34, "S1": -0.67, "S2": -0.8, "S3": -0.8}, "mean_basin_volumes_Å3": {"Ni": 11.2, "Nb": 12.4, "S": 22.4}}, "ground_state": {"method": "r²SCAN+rVV10", "program": "our DFT code", "energy_above_hull_meV_per_atom": 114, "magnetic_order": "none"}, "run_times": {"this_property": ["Our DFT code, r²SCAN+rVV10 single point with Bader charges (12 atoms, 432 k-points): 19 s on 16 vCPUs (AMD EPYC)."]}}